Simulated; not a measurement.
{"formula": "GeTe", "space_group": "R-3m", "property": "vacancy", "of": {"defect": "Ge vacancy", "charge": 0}, "method": {"name": "r²SCAN+rVV10 supercell, relaxed in a fixed cell", "program": "dft", "known_error": "In 25 pure metals the vacancy's energy was 0.3 eV from the measured one on average and up to 1.1 eV off; no alloy or metallic compound was checked, and of magnetic compounds only two oxides, whose O vacancies were 0.3 and 0.9 eV too high."}, "notes": ["The values leave out spin–orbit coupling."], "structure": {"cell": {"a": 4.002, "c": 24.623}, "sites": [["Ge", "6c", 0, 0, 0.204], ["Te", "6c", 0, 0, 0.4024]], "relaxed_in": "r²SCAN+rVV10", "starting_structure": "a calculated one from the Alexandria database"}, "values": {"formation_energy_with_its_atom_put_in_its_element_eV": null, "element_as": null, "change_of_net_moment_muB": null}, "ground_state": {"method": "r²SCAN+rVV10", "program": "dft", "energy_above_hull_meV_per_atom": 0, "magnetic_order": "none"}, "notes_on_the_results": {"notes": ["Its energy isn't settled. It seems to shift the Fermi level of so small a supercell, which can make its energy far too high. In a supercell of 48 atoms that repeats every 11.7 Å, the calculation gave 0.55 eV for the vacancy, against Ge (space group Fd-3m). A lone vacancy's energy in this crystal may be very different, so nothing here counts as a value. A learned potential (PET-OMat) gave DFT its first guess."]}, "run_times": {"this_property": ["The learned potential PET-OMat, relaxations of a supercell with a vacancy (47 atoms, 1 defect position): 24 s on 16 vCPUs (AMD EPYC).", "r²SCAN+rVV10 relaxation in a fixed cell, 2 runs (16 k-points): 38 s (48 atoms, 4 steps) and 49 s (47 atoms, 6 steps) on 16 vCPUs (AMD EPYC).", "r²SCAN+rVV10 single point, 2 runs (4 atoms): 7 s (192 k-points) and 25 s (1,500 k-points) on 4 vCPUs (AMD EPYC).", "r²SCAN+rVV10 single point, 2 runs (47 atoms): 53 s (16 k-points) and 2.5 min (5×5×5 k-mesh) on 16 vCPUs.", "Together these used 86 vCPU-minutes.", "Its runs, timed or not, include those on the perfect crystal, but not any shared ones behind its element's energy."]}}